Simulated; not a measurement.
{"formula": "Mg3IrGa3", "space_group": "C2/m", "property": "relaxed structure and formation energy", "method": {"name": "r²SCAN", "program": "dft", "known_error": "On alloys and other crystals with few anions or none in our tests, it missed measured formation enthalpies by 0.05 eV per atom and volumes by 1.5% on average. Its competing phases and elements may have used any of our builds. Put on one zero, their energies agreed within 0.13 meV per atom in nine of ten, but about one magnetic run in fifty ended in another state."}, "notes": ["A learned potential took the relaxation's first steps, and DFT finished it. No distortion of lower symmetry was looked for, except any that an order of spins or orbitals brings, so the crystal may be unstable against one.", "The values with spin–orbit coupling rest on a further run, with no atom moved. All the others leave it out.", "The hull is built from a list of measured and predicted phases of these elements, in the same method. Most of those were relaxed by a learned potential and then loosely by DFT, which in a few left the potential's cell as it was.", "In our tests the cohesive energies of 22 transition metals missed by 0.4 eV per atom on average, and a compound carries its elements' errors in proportion.", "The states at the Fermi level are averaged over about 0.1 eV.", "A label such as Mg1 counts that element's sites, in the structure's order.", "The formation energy is relative to hcp Mg, fcc Ir and α-Ga.", "Our list of phases has no other structure of this formula, so none was compared."], "structure": {"cell": {"a": 9.87, "b": 3.84, "c": 14.302, "beta": 106.83}, "sites": [["Mg", "4i", 0.0119, 0, 0.3759], ["Mg", "4i", 0.1132, 0, 0.9219], ["Mg", "4i", 0.2494, 0, 0.2413], ["Ir", "4i", 0.2729, 0, 0.6238], ["Ga", "4i", 0.3517, 0, 0.4689], ["Ga", "4i", 0.3897, 0, 0.9243], ["Ga", "4i", 0.4768, 0, 0.7735]], "relaxed_in": "r²SCAN", "before_relaxation": {"source": "a calculated one from the Alexandria database", "space_group": "C2/m", "cell": {"a": 9.918, "b": 3.889, "c": 14.465, "beta": 106.79}, "sites": [["Mg", "4i", 0.0115, 0, 0.3761], ["Mg", "4i", 0.1117, 0, 0.9233], ["Mg", "4i", 0.2488, 0, 0.2419], ["Ir", "4i", 0.2742, 0, 0.6251], ["Ga", "4i", 0.3502, 0, 0.469], ["Ga", "4i", 0.3873, 0, 0.9243], ["Ga", "4i", 0.4794, 0, 0.7743]]}}, "values": {"formation_energy_eV_per_atom": -0.314, "energy_above_hull_meV_per_atom": 66, "cohesive_energy_eV_per_atom": 3.28, "band_gap_eV": 0.0, "states_at_fermi_level_per_eV_per_atom": 0.34, "unenhanced_sommerfeld_coefficient_mJ_per_K2_per_mol_of_atoms": 0.8, "density_g_per_cm3": 6.07, "volume_Å3_per_atom": 18.53, "magnetic_order": "none", "formation_energy_with_spin_orbit_eV_per_atom": -0.305, "band_gap_with_spin_orbit_eV": 0.0, "states_at_fermi_level_with_spin_orbit_per_eV_per_atom": 0.34, "dimensions_of_bonding": 3, "is_polar": false, "nearest_neighbours_Å": {"Ir–Ga": 2.45, "Ga–Ga": 2.54, "Mg–Ga": 2.72, "Mg–Ir": 2.77}, "neighbours": {"Mg1": "3 Ir (1 at 2.81 and 2 at 2.86 Å), 7 Ga at 2.90 to 3.23 Å and 3 Mg (2 at 3.35 and 1 at 3.44 Å)", "Mg2": "7 Ga (1 at 2.72, 2 at 2.89 and 4 at 2.93 Å) and 6 Mg at 3.53 to 3.66 Å", "Mg3": "6 Ga at 2.77 to 3.12 Å, 2 Ir at 2.77 Å and 6 Mg at 3.35 to 3.66 Å", "Ir": "4 Ga (2 at 2.45, 1 at 2.48 and 1 at 2.55 Å) and 5 Mg (2 at 2.77, 1 at 2.81 and 2 at 2.86 Å)", "Ga1": "3 Ir (2 at 2.45 and 1 at 2.55 Å), 3 Ga (1 at 2.80 and 2 at 3.09 Å) and 6 Mg at 2.95 to 3.23 Å", "Ga2": "2 Ga at 2.54 and 2.59 Å and 7 Mg (1 at 2.72, 4 at 2.93 and 2 at 3.05 Å)", "Ga3": "1 Ir at 2.48 Å, 1 Ga at 2.54 Å and 7 Mg at 2.77 to 2.91 Å"}, "shortest_distances_of_other_pairs_Å": {"Ir–Ir": 3.84}, "lowest_mixture_of_other_formulas": [{"formula": "MgIrGa2", "space_group": "P2_1/c", "share_of_atoms": 0.571, "formation_energy_eV_per_atom": -0.549, "structure_is_by_analogy": true}, {"formula": "Mg2Ga", "space_group": "P-62c", "share_of_atoms": 0.429, "formation_energy_eV_per_atom": -0.154, "structure_is_from": "the Materials Project"}], "energy_above_that_mixture_meV_per_atom": 66}, "notes_on_the_results": {"notes": ["No lower state came from starting with parallel or opposed spins."]}, "run_times": {"relaxation_and_ground_state": ["The learned potential PET-MAD, first guess at the structure, which DFT may not use (14 atoms): 16 s on 4 vCPUs (AMD EPYC).", "r²SCAN single point, 3 runs (14 atoms): from 15 s (120 k-points, light settings) to 18 s (36 k-points, spin-polarised) on 4 vCPUs (AMD EPYC), summing to 50 s.", "r²SCAN single point, 8 runs: from 8 s (14 atoms, 120 k-points, spin-polarised, light settings) to 24 s (28 atoms, 72 k-points, spin-polarised, light settings) on 16 vCPUs (AMD EPYC), summing to 1.9 min.", "r²SCAN relaxation, 2 runs (14 atoms): 14 s (144 k-points, 6 steps) and 22 s (405 k-points, 5 steps) on 16 vCPUs (AMD EPYC).", "r²SCAN single point with band energies (14 atoms, 200 k-points, bands at 253 k-points): 27 s on 16 vCPUs (AMD EPYC).", "r²SCAN single point with density of states (14 atoms, 96 k-points, 768-point k-mesh for the density of states): 23 s on 16 vCPUs (AMD EPYC).", "r²SCAN+SOC single point with density of states (14 atoms, 96 k-points, 768-point k-mesh for the density of states): 63 s on 16 vCPUs (AMD EPYC).", "Together these used 75 vCPU-minutes."]}}